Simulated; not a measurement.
{"formula": "LaNiCuAs2", "space_group": "I-4m2", "property": "electric field gradients and quadrupole couplings", "method": {"name": "r²SCAN", "program": "our DFT code", "known_error": "In our tests on 74 crystals, 83 quadrupole couplings of various elements lay typically 10% from the measured ones, and within 25% four times in five, though small ones can be far off."}, "notes": ["The gradients are for atoms at rest. Vzz is the tensor's principal value of largest size. A coupling is the size of eQVzz/h, for the isotope's tabulated quadrupole moment Q (Stone, IAEA, INDC(NDS)-0833, 2021).", "The gradient at Ni is less sure than the known error says. In our repeats of gradients over 0.3 × 10²¹ V/m² that passed our other checks, our DFT code's and VASP's sizes differed by over a quarter at 17 of 48 sites of Ni and 12 of 44 of Ir, against 4% of all others."], "caution": "Some of these results are doubtful; see the notes after them.", "structure": {"cell": {"a": 4.052, "c": 11.005}, "sites": [["La", "2a", 0, 0, 0], ["Ni", "2c", 0, 0.5, 0.25], ["Cu", "2d", 0, 0.5, 0.75], ["As", "4e", 0, 0, 0.3653]], "relaxed_in": "r²SCAN", "starting_structure": "a calculated one from the Alexandria database"}, "values": {"sites": {"La": {"Vzz_1e21_V_per_m2": 1.65, "asymmetry": 0.0, "isotope": "139La", "quadrupole_coupling_size_MHz": 8.22, "highest_NQR_line_MHz": 1.76}, "Ni": {"Vzz_1e21_V_per_m2": 1.4, "asymmetry": 0.0, "isotope": "61Ni", "quadrupole_coupling_size_MHz": 5.5, "highest_NQR_line_MHz": 2.75}, "Cu": {"Vzz_1e21_V_per_m2": 1.0, "asymmetry": 0.0, "Vzz_axis": "along c", "isotope": "63Cu", "quadrupole_coupling_size_MHz": 5.31, "highest_NQR_line_MHz": 2.65}, "As": {"Vzz_1e21_V_per_m2": 9.59, "asymmetry": 0.1, "isotope": "75As", "quadrupole_coupling_size_MHz": 72.1, "highest_NQR_line_MHz": 36.1}}}, "ground_state": {"method": "r²SCAN", "program": "our DFT code", "energy_above_hull_meV_per_atom": 56, "magnetic_order": "none"}, "notes_on_the_results": {"notes": ["By Löwdin's projections, Cu's d orbitals hold 9.71 electrons, and dxy + dx²−y² − (dxz + dyz)/2 − dz² is 0.00, with z along the axis of Vzz. These counts move charge from anions to cations, so they compare only between sites with like neighbours, and to about 0.03 electron. A positive imbalance makes Vzz more positive, but uneven p orbitals, which aren't counted, often outweigh it.", "At La, Ni and As, a coarser mesh of k-points may change the gradient by up to a quarter, or by 0.04 × 10²¹ V/m² where it is small."]}, "run_times": {"this_property": ["Our DFT code, r²SCAN single point with electric field gradients, 2 runs (5 atoms): 47 s (2,048 k-points) and 77 s (4,608 k-points) on 4 vCPUs (AMD EPYC).", "Our DFT code, r²SCAN single point (5 atoms, 972 k-points): 22 s on 4 vCPUs (AMD EPYC).", "Together these used 9.7 vCPU-minutes."]}}